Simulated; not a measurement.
{"property": "adsorption energy", "adsorbate": "HfCl4", "adsorbate_name": "hafnium tetrachloride", "adsorbate_formula": "Cl4Hf", "surface": "bare Nb(110)", "series": ["Adsorption of the compounds MCl4 on bare Nb(110), changing the central atom M", "Adsorption of HfCl4 on the close-packed faces of bare metals, changing the metal"], "definition": "The energy of the slab with one adsorbate, less those of the relaxed clean slab and the free adsorbate, so that a negative one means binding. It has no zero-point, thermal or spin–orbit term.", "method": "Plane-wave PAW DFT, with a dipole correction and Gaussian smearing of 0.2 eV, extrapolated to none. r²SCAN+rVV10 relaxed the slabs at a cutoff of 570 eV with a Γ-centred 3×3 mesh. rev-vdW-DF2 and vdW-DF2 each relaxed the lowest structure and its references again, with no search of its own (so a looser form may be lower in it) and with the slab scaled to its own lattice, at 510 eV (570 for vdW-DF2). The free adsorbate is in a box, at Γ with 0.01 eV of smearing. The DFT code's cutoffs are the middle of a smooth edge, and its single points have its search for lower electronic states. The slab's runs have no spin.", "slab": "The slab was cut from the bulk crystal, with 4 atomic layers. The lowest 2 are held at the bulk's places. Its cell has 64 Nb, and one adsorbate on one side, which is 0.81 per nm².", "search": "The learned potential PET-MAD with D3 and another learned potential proposed poses from 208 starts and 48 further moves. DFT took a few steps in 11 trials, and went on to relax 6. The search was for the whole molecule, and didn't look for its reactions, whose products may lie much lower. Starts were put in contact, so a barrier may lie between the gas and a structure here.", "known_errors": "Against 16 measured energies of NH₃ and small organic molecules on Cu, Ag, Au and Pt, r²SCAN+rVV10 failed our check. It missed them by 0.22 eV on average (31% of their mean), always binding too strongly, and changes between like cases by 0.22 eV (42%). The other methods' errors in the energies were 11% in rev-vdW-DF2, 34% in vdW-DF2 and 55% in RPBE (4 cases). None of those adsorbates had Cl or Hf. Against the RPA on its own structures, on Cu, Ru, Mo and TiN, r²SCAN+rVV10 bound molecules more strongly by 0.42 eV on average (44%, in 38 cases), and atoms and radicals by 0.45 eV (12%, in 17). rev-vdW-DF2 did so by 21% and 13%. In 70 random cases, two searches that were at least as thorough as this one differed by over 0.05 eV in five (by up to 1.2 eV, or about 50%), and in a sixth only one of them found a minimum with the molecule whole. So a lower structure is missed in a few per cent or more. In 25 cases, 1.3 to 2 times the area moved the energy by 0.02 eV on average (1%), and 0.19 at most. On ten metallic faces two more held layers moved CO's and O's energies by 0.06 eV on average (2%), and by 0.13 at most.", "doubts": ["Some of these results are doubtful; see the notes after them."], "adsorption_energy_eV": {"r²SCAN+rVV10": -3.38, "rev-vdW-DF2": -2.93, "vdW-DF2": -1.83}, "agreement": "The 3 functionals agree on the sign. They span 1.55 eV, or 46% of r²SCAN+rVV10's value.", "lower_product_from_another_start": {"about": "So in r²SCAN+rVV10 the whole adsorbate is at best metastable. The barrier to this wasn't calculated and may be high, and other products may lie lower.", "binding": "It is split into Cl2Hf (bonded to the surface's Nb) and 2 × Cl (bonded to the surface's Nb). Within the adsorbate 2 Hf–Cl bonds opened.", "energy_from_the_same_zero_eV": {"r²SCAN+rVV10": -3.59, "rev-vdW-DF2": -3.04, "vdW-DF2": -1.92}}, "in_r²SCAN+rVV10": {"geometry": {"about": "A bond here is a distance within 0.4 Å of the sum of two covalent radii, or 0.3 Å with H.", "binding": "Its Hf is bonded to 2 Nb of the surface; 2 of its Cl are each bonded to 1 Nb of the surface; 2 of its Cl are each bonded to 3 Nb of the surface.", "bonds_to_the_surface": {"adsorbate Hf (which had bonds to 4 Cl) to surface Nb": {"ang": [2.77, 2.77], "bond_index_ICOBI": [0.69, 0.69]}, "adsorbate Cl (which had bonds to 1 Hf) to surface Nb": {"ang": [2.61, 2.61, 2.62, 2.63, 2.77, 2.78, 2.79, 2.8], "bond_index_ICOBI": [0.34, 0.33, 0.24, 0.23, 0.21, 0.2, 0.21, 0.19]}}, "height_of_its_lowest_Cl_over_the_outermost_Nb_ang": 2.05, "its_most_changed_bonds_free_and_adsorbed_ang": {"Hf–Cl": [[2.3, 2.718], [2.3, 2.702], [2.3, 2.466], [2.3, 2.466]]}, "largest_move_in_the_slab_but_for_H_ang": {"Nb": 0.24}, "shortest_distance_to_its_periodic_images_ang": 6.46}, "parts_of_the_energy_eV": {"straining_the_slab": 0.55, "straining_the_adsorbate": 3.76, "between_its_periodic_images_without_the_slab": 0.0, "joining_the_two_in_those_shapes": -7.69}, "rVV10's_term_within_the_whole_eV": -0.74, "bader_charges_e": {"net_on_the_adsorbate's_atoms": -1.54, "at_its_closest_bonds_before_and_after": {"adsorbate Hf (which had bonds to 4 Cl)": [2.39, 1.43], "adsorbate Cl (which had bonds to 1 Hf)": [-0.6, -0.72], "surface Nb": [-0.11, 0.09]}}, "dipole_of_the_free_adsorbate_debye": 0.01, "work_function_clean_and_covered_eV": [4.67, 4.2], "d_band_centre_of_the_clean_site_from_the_fermi_level_eV": {"Nb": 0.98}, "vibrations": {"about": "Harmonic and unscaled. The slab is fixed but for atoms bonded to the adsorbate (unless 6.5 or more times as heavy as their partner), so some modes are partly the slab's. The zero-point change is with all of it fixed. The adsorbed list has only modes with over 12% of their kinetic energy on the adsorbate, so it may lack the Hf–Nb stretching against the surface, in which mostly the slab's lighter atom moves. Modes against the surface are rough, and those under 100 cm⁻¹ aren't listed.", "free_per_cm": [398, 396, 396, 383, 103, 103, 103, 103, 103], "adsorbed_per_cm": [286, 278, 246, 242, 215, 182, 175, 172, 169, 151, 143, 138, 135, 132, 131, 126, 120, 114, 113, 111, 106], "change_of_zero_point_energy_on_adsorption_eV": 0.0}, "other_relaxed_structures": [{"binding": "Its Hf is bonded to 1 Nb of the surface; 2 of its Cl are each bonded to 1 Nb of the surface; 2 of its Cl are each bonded to 2 Nb of the surface.", "closest_bonds": ["adsorbate Hf (which had bonds to 4 Cl) to surface Nb, 2.56 Å", "adsorbate Cl (which had bonds to 1 Hf) to surface Nb, 2.59 Å"], "energy_from_the_same_zero_eV": -3.35}, {"binding": "Its Hf is bonded to 2 Nb of the surface; 1 of its Cl is bonded to 3 Nb of the surface; 1 of its Cl is bonded to 1 Nb of the surface; 2 of its Cl are each bonded to 2 Nb of the surface.", "closest_bonds": ["adsorbate Hf (which had bonds to 4 Cl) to surface Nb, 2.52 Å", "adsorbate Cl (which had bonds to 1 Hf) to surface Nb, 2.58 Å"], "energy_from_the_same_zero_eV": -3.35}, {"binding": "Its Hf is bonded to 4 Nb of the surface; 3 of its Cl are each bonded to 3 Nb of the surface.", "closest_bonds": ["adsorbate Hf (which had bonds to 4 Cl) to surface Nb, 2.77 Å", "adsorbate Hf (which had bonds to 4 Cl) to surface Nb, 2.96 Å"], "energy_from_the_same_zero_eV": -3.34}], "structure": {"about": "In Å, from the slab's nearest atom, with z along the outward normal.", "cell_ang": [[11.411, 0.0, 0.0], [-3.804, 10.758, 0.0], [0.0, 0.0, 28.0]], "adsorbate": ["Hf -2.32 -1.35 2.02", "Cl -4.40 -2.54 2.59", "Cl -3.95 0.81 1.84", "Cl -0.23 -0.17 2.59", "Cl -0.69 -3.51 1.85"], "nearest_atoms_of_the_slab": ["Nb 0.00 0.00 0.00", "Nb -4.64 -2.70 0.00", "Nb -1.86 -2.69 -0.36", "Nb -2.77 -0.01 -0.36", "Nb -5.72 0.04 -0.16", "Nb -3.80 2.75 -0.16", "Nb 1.08 -2.74 -0.16", "Nb -0.84 -5.45 -0.16", "Nb -6.65 2.72 -0.26", "Nb 2.02 -5.43 -0.26"]}}, "as_the_other_functionals_relaxed_it": {"rev-vdW-DF2": {"lattice_longer_by_percent": 0.0, "bond_from_its_Hf_to_Nb_ang": 2.77}, "vdW-DF2": {"lattice_longer_by_percent": 2.6, "bond_from_its_Hf_to_Nb_ang": 2.88}}, "orbital_levels_from_the_vacuum_eV": {"about": "An empty level within 1.2 eV of the vacuum is left out.", "r²SCAN+rVV10": {"free_adsorbate": {"highest_filled": -8.66, "lowest_empty": -2.77}}}, "notes_on_the_results": {"doubts": ["It counts as whole, but has 1 Hf–Cl bond stretched by over 18%, and so has gone part of the way to a reaction."]}, "runs_below": "They are those on the slab with its adsorbate, and any that ran out of memory. The references' had like inputs, and are left out with their warnings. The first steps were stopped after six on purpose, which the DFT code can call a failure.", "run_times": ["relaxations with a learned potential, and not DFT (69 atoms): 25 s on one shared H100.", "search for poses with the learned potential PET-MAD-S 1.6.0 and D3 (69 atoms): 543 s on 16 vCPUs (AMD EPYC).", "r²SCAN+rVV10 first steps from several poses in the DFT code, 4 runs (69 atoms): 497 to 1,967 s each on 8 vCPUs (AMD EPYC).", "r²SCAN+rVV10 relaxation, 2 runs (69 atoms): 295 to 622 s each on 8 vCPUs (AMD EPYC).", "r²SCAN+rVV10 forces at displaced structures, for vibrations, in the DFT code (69 atoms): 13,798 s on 8 vCPUs (AMD EPYC).", "r²SCAN+rVV10 single point, 5 runs (69 atoms): 257 to 448 s each on 16 vCPUs (AMD EPYC).", "rev-vdW-DF2 relaxation, 2 runs (69 atoms): 229 to 369 s each on 8 vCPUs (AMD EPYC).", "rev-vdW-DF2 single point, 2 runs (69 atoms): 81 to 104 s each on 16 vCPUs (AMD EPYC).", "run in the DFT code that needed more memory, 2 runs: 128 s each on 8 vCPUs (AMD EPYC).", "vdW-DF2 relaxation, 2 runs (69 atoms): 256 to 471 s each on 16 vCPUs (AMD EPYC, Intel Xeon).", "vdW-DF2 single point, 2 runs (69 atoms): 112 to 122 s each on 16 vCPUs (AMD EPYC)."]}